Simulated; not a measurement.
{"formula": "AgIn2PSe2", "space_group": "I-4m2", "property": "point defect", "of": {"defect": "Mg on In's site"}, "method": {"name": "HSE06 supercell at one k-point, with the atoms held where r²SCAN+rVV10 left them after a search in PBEsol, and corrected for its size", "program": "VASP 6.6.1, with our DFT code for the band gap and the permittivities, and pydefect 0.10.1 for the correction", "known_error": "Only two deep acceptors' levels were checked, which were 0.06 and 0.13 eV deeper than measured."}, "notes": ["Charges from +1 to −1 were calculated, in a supercell of 54 atoms whose images lie 12.5 Å apart. There, at one mean-value k-point, away from Γ, VASP relaxed eight defect structures with PBEsol, and then, with r²SCAN+rVV10, the best at each charge that the defect held. A relaxation stops, often at its first step in the second functional, once it is predicted to gain under 4 meV more in the first or 8 meV in the second, and that gain is counted. One that runs out of steps may have up to 50 meV left. The size correction (after Kumagai and Oba) uses a static permittivity of 10.1 to 11.3 by axis, from our DFT code's perturbation theory with r²SCAN. That functional gives this crystal a direct gap of only 0.37 eV, so the permittivity is a rough one, from a coarse k-mesh that avoids the points of high symmetry.", "Only the nearest neighbours are listed, so longer bonds may be left out.", "A shallow level's depth isn't the hybrid's own, since the model takes its mass and permittivity from the study in r²SCAN.", "The remaining notes are on the crystal's structure and ground state.", "r²SCAN+rVV10 puts Cu's and Ag's filled d levels too high, so such a compound's gap is typically 0.6 to 1.1 eV too narrow, and can close."], "caution": "Some of these results are doubtful; see the notes after them.", "structure": {"cell": {"a": 4.18, "c": 18.456}, "sites": [["Ag", "2a", 0, 0, 0], ["In", "4e", 0, 0, 0.3289], ["P", "2c", 0, 0.5, 0.25], ["Se", "4f", 0, 0.5, 0.5865]], "relaxed_in": "r²SCAN+rVV10", "starting_structure": "a calculated one, made by putting other elements into a structure from the Materials Project or the Crystallography Open Database and relaxing it with the learned potential PET-OMat"}, "values": {"host_band_gap_eV": 0.86, "stable_charges": [0, -1], "transition_levels": [{"charges": "0/-1", "above_valence_band_eV": 0.06, "below_conduction_band_eV": 0.8, "kind": "shallow acceptor"}]}, "ground_state": {"method": "r²SCAN+rVV10", "program": "our DFT code", "energy_above_hull_meV_per_atom": 16, "magnetic_order": "none"}, "notes_on_the_results": {"notes": ["VASP then ran HSE06 on two of the defect's structures and on the perfect cell, with the atoms held. Those are the states that were stable in r²SCAN or might become so, and the hybrid hasn't tested any other charge. The valence-band top is the perfect cell's highest level, moved by r²SCAN's step from its k-point to the true top, and the gap of 0.9 eV is HSE06's by our DFT code.", "As the Fermi level rises through the gap, the defect's charge goes from 0 to −1. (0/−1) is shallow: no deeper state of its hole was found, and a hydrogen-like model with a calculated band mass of 0.53 free-electron masses binds it by roughly 0.06 eV. No positive state was found to be stable in the gap.", "Counting from the valence-band top, the study from r²SCAN+rVV10's energies, in the same gap, has (0/−1) shallow, about 0.06 eV from the valence-band top by a hydrogen-like model.", "At a charge of −1, it has 2 P at 2.52 Å and 2 Se at 2.54 Å, where In had 2 P at 2.55 Å and 2 Se at 2.61 Å.", "In HSE06 some of the charge is in a band at a charge of 0, so that state is left out.", "These further numbers aren't settled. A state at a charge of 0 isn't counted, since some of the charge is in a band. If it is counted, then by HSE06's own states, at 0 and −1, (0/−1) lies 0.05 eV above the valence-band top. The energy of so spread a hole depends on the cell. At its one k-point, the perfect crystal's highest filled level lies 0.20 eV below the valence-band top, and the hole gains up to 0.09 eV by exchange with itself."]}, "run_times": {"this_property": ["Our DFT code, r²SCAN single point, 2 runs (6 atoms): 8 s (64 k-points) and 12 s (243 k-points) on 4 vCPUs (AMD EPYC).", "Our DFT code, r²SCAN single point with band energies, 4 runs (6 atoms): from 8 s (147 k-points, bands at 4 k-points) to 20 s (144 k-points, bands at 92 k-points) on 4 vCPUs (AMD EPYC), summing to 49 s.", "Our DFT code, HSE06 single point, 2 runs (6 atoms, 147 k-points): 35 to 42 s each on 16 vCPUs (AMD EPYC).", "Our DFT code, r²SCAN DFPT permittivity and Born charges with their ground state (6 atoms, 64 k-points): 3.1 min on 4 vCPUs (AMD EPYC).", "Our DFT code, r²SCAN DFPT Γ-point phonons with their ground state (6 atoms, 64 k-points): 12 min on 4 vCPUs (AMD EPYC).", "pydefect, finite-size charge corrections, 12 runs: 2 to 3 s each on 4 vCPUs (AMD EPYC), summing to 26 s.", "Its runs, timed or not, include those on the perfect crystal, and the semilocal search for the defect's structures."]}}